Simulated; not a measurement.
{"formula": "Ti2NbGa4", "space_group": "I4/mmm", "property": "relaxed structure and formation energy", "method": {"name": "r²SCAN", "program": "our DFT code", "known_error": "On alloys and other crystals with few anions or none in our tests, it missed measured formation enthalpies by 0.05 eV per atom and volumes by 1.5% on average. Its competing phases and elements may have used any of our builds. Put on one zero, their energies agreed within 0.13 meV per atom in nine of ten, but about one magnetic run in fifty ended in another state."}, "notes": ["A learned potential took the relaxation's first steps, and DFT finished it. No distortion of lower symmetry was looked for, except any that an order of spins or orbitals brings, so the crystal may be unstable against one.", "The hull is built from a list of measured and predicted phases of these elements, in the same method. Most of those were relaxed by a learned potential and then loosely by DFT, which in a few left the potential's cell as it was.", "In our tests the cohesive energies of 22 transition metals missed by 0.4 eV per atom on average, and a compound carries its elements' errors in proportion.", "The states at the Fermi level are averaged over about 0.1 eV.", "The formation energy is relative to ω-Ti (lower in r²SCAN than its usual form), bcc Nb and α-Ga.", "Our list of phases has no other structure of this formula, so none was compared."], "values": {"formation_energy_eV_per_atom": -0.435, "energy_above_hull_meV_per_atom": 51, "cohesive_energy_eV_per_atom": 4.31, "band_gap_eV": 0.0, "states_at_fermi_level_per_eV_per_atom": 0.48, "unenhanced_sommerfeld_coefficient_mJ_per_K2_per_mol_of_atoms": 1.12, "density_g_per_cm3": 7.01, "volume_Å3_per_atom": 15.82, "magnetic_order": "none", "dimensions_of_bonding": 3, "is_polar": false, "nearest_neighbours_Å": {"Ga–Ga": 2.52, "Ti–Ga": 2.68, "Nb–Ga": 2.75}, "neighbours": {"Ti": "8 Ga at 2.68 Å, 2 Ti at 2.69 Å and 4 Nb at 3.48 Å", "Nb": "12 Ga (4 at 2.75 and 8 at 3.23 Å) and 8 Ti at 3.48 Å", "Ga": "4 Ga (2 at 2.52 and 2 at 2.86 Å), 4 Ti at 2.68 Å and 3 Nb (1 at 2.75 and 2 at 3.23 Å)"}, "lowest_mixture_of_other_formulas": [{"formula": "Ti2Ga3", "space_group": "P4/m", "share_of_atoms": 0.476, "formation_energy_eV_per_atom": -0.507, "structure_is_from": "the Materials Project"}, {"formula": "TiGa2", "space_group": "I4_1/amd", "share_of_atoms": 0.286, "formation_energy_eV_per_atom": -0.483, "structure_is_from": "the Materials Project"}, {"formula": "Nb3Ga2", "space_group": "P4/mbm", "share_of_atoms": 0.238, "formation_energy_eV_per_atom": -0.449, "structure_is_from": "the Materials Project"}], "energy_above_that_mixture_meV_per_atom": 51}, "structure": {"cell": {"a": 6.413, "c": 5.388}, "sites": [["Ti", "4d", 0, 0.5, 0.25], ["Nb", "2a", 0, 0, 0], ["Ga", "8h", 0.3036, 0.3036, 0]], "relaxed_in": "r²SCAN", "before_relaxation": {"source": "a calculated one from the Alexandria database", "space_group": "I4/mmm", "cell": {"a": 6.465, "c": 5.414}, "sites": [["Ti", "4d", 0, 0.5, 0.25], ["Nb", "2a", 0, 0, 0], ["Ga", "8h", 0.3022, 0.3022, 0]]}}, "repeats": [{"of": "relaxation and ground state", "report": ["VASP relaxed Ti₂NbGa₄ again in r²SCAN, from our DFT code's structure but with its own starting spins, with VASP's own PAW files and energies of the elements. Our DFT code's values are in brackets.", "It has space group I4/mmm, with a = 6.414 Å (6.413 Å), c = 5.393 Å (5.388 Å), and no atom shifted by more than 0.003 Å within the cell.", "Formation energy: −0.435 eV per atom (−0.435).", "Volume: 15.85 Å³ per atom (15.82).", "Gap: 0.00 eV (0.00)."], "run_times": {"this_calculation": ["The learned potential PET-OMat, finite-difference Hessian to precondition DFT's relaxation, 3 runs (7 atoms): 9 to 10 s each on 4 vCPUs (Intel Xeon), summing to 28 s."]}}], "notes_on_the_results": {"notes": ["No lower state came from starting with parallel or opposed spins."]}, "run_times": {"relaxation_and_ground_state": ["The learned potential PET-MAD, first guess at the structure, which DFT may not use (7 atoms): 10 s on 4 vCPUs (Intel Xeon).", "Our DFT code, r²SCAN single point, 12 runs: from 6 s (7 atoms, 7×7×7 k-mesh, light settings) to 31 s (14 atoms, 144 k-points, spin-polarised, light settings) on 4 vCPUs, summing to 2.8 min.", "Our DFT code, r²SCAN single point (14 atoms, 180 k-points, spin-polarised, light settings): 18 s on 16 vCPUs (AMD EPYC).", "Our DFT code, r²SCAN relaxation (7 atoms, 7×7×7 k-mesh, 5 steps): 11 s on 4 vCPUs (AMD EPYC).", "Our DFT code, r²SCAN single point with band energies (7 atoms, 360 k-points, bands at 197 k-points): 15 s on 4 vCPUs (Intel Xeon).", "Together these used 18 vCPU-minutes."]}}